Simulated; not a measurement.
{"formula": "Sr3Si4", "space_group": "Immm", "property": "electric field gradients and quadrupole couplings", "method": {"name": "r²SCAN", "program": "dft", "known_error": "In our tests on 74 crystals, 83 quadrupole couplings of various elements lay typically 10% from the measured ones, and within 25% four times in five, though small ones can be far off."}, "notes": ["The gradients are for atoms at rest. Vzz is the tensor's principal value of largest size. A coupling is the size of eQVzz/h, for the isotope's tabulated quadrupole moment Q (Stone, IAEA, INDC(NDS)-0833, 2021). A site's number counts its element's sites in the structure's order."], "caution": "Some of these results are doubtful; see the notes after them.", "structure": {"cell": {"a": 4.015, "b": 4.796, "c": 18.517}, "sites": [["Sr", "2a", 0, 0, 0], ["Sr", "4j", 0.5, 0, 0.1831], ["Si", "4i", 0, 0, 0.4347], ["Si", "4j", 0.5, 0, 0.3625]], "relaxed_in": "r²SCAN", "starting_structure": "a calculated one from the Alexandria database"}, "values": {"sites": {"Sr1": {"Vzz_1e21_V_per_m2": 1.13, "asymmetry": 0.63, "Vzz_axis": "along c", "isotope": "87Sr", "quadrupole_coupling_size_MHz": 8.34, "highest_NQR_line_MHz": 1.34}, "Sr2": {"Vzz_1e21_V_per_m2": -0.98, "asymmetry": 0.92, "Vzz_axis": "along a", "isotope": "87Sr", "quadrupole_coupling_size_MHz": 7.24, "highest_NQR_line_MHz": 1.12}, "Si1": {"Vzz_1e21_V_per_m2": -3.33, "asymmetry": 0.12}, "Si2": {"Vzz_1e21_V_per_m2": -3.12, "asymmetry": 0.61}}}, "ground_state": {"method": "r²SCAN", "program": "dft", "energy_above_hull_meV_per_atom": 14, "magnetic_order": "none"}, "notes_on_the_results": {"notes": ["At Si1 and Si2, a coarser mesh of k-points may change the gradient by up to a quarter, or by 0.04 × 10²¹ V/m² where it is small.", "Where the asymmetry is near 1, Vzz's sign and axis say little."]}, "run_times": {"this_property": ["r²SCAN single point with electric field gradients, 2 runs (7 atoms): 8 s (1,024 k-points) and 11 s (2,688 k-points) on 16 vCPUs (AMD EPYC)."]}}